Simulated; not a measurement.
{"formula": "ZrMoAl6", "space_group": "P4/mmm", "property": "Bader charges", "method": {"name": "r²SCAN, with Bader's analysis of the density", "program": "our DFT code", "known_error": "In our tests on over 100 crystals, our DFT code's and VASP's mean charges of an element differed by 0.01 e in the median, and by about 0.3 e at most, in perchlorates, where our DFT code's match a calculation with all the electrons."}, "notes": ["Sites are numbered by element in the order of the structure's list, and are given only where an element's atoms differ by 0.05 e or more.", "A Bader charge is not an oxidation state: in a salt it's usually smaller, and in an alloy it also counts how the atoms share the space.", "Our own script averages the atoms' charges, and gives any maximum of the density on a bond between two like atoms of a non-metal or metalloid to those atoms.", "Electrons between the atoms, as in an electride, count as an atom's unless the density has a maximum there."], "structure": {"cell": {"a": 3.858, "c": 8.609}, "sites": [["Zr", "1a", 0, 0, 0], ["Mo", "1d", 0.5, 0.5, 0.5], ["Al", "1b", 0, 0, 0.5], ["Al", "1c", 0.5, 0.5, 0], ["Al", "4i", 0, 0.5, 0.2564]], "relaxed_in": "r²SCAN", "starting_structure": "a calculated one from the Materials Project"}, "values": {"mean_charges_e": {"Zr": 0.74, "Mo": -1.93, "Al": 0.2}, "charges_of_unlike_sites_e": {"Al1": 0.77, "Al2": -0.23, "Al3": 0.16}, "mean_basin_volumes_Å3": {"Zr": 16.1, "Mo": 26.1, "Al": 14.3}}, "ground_state": {"method": "r²SCAN", "program": "our DFT code", "energy_above_hull_meV_per_atom": 27, "magnetic_order": "none"}, "run_times": {"this_property": ["Our DFT code, r²SCAN single point with Bader charges (8 atoms, 648 k-points): 28 s on 4 vCPUs (AMD EPYC)."]}}